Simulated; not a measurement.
{"material": "amorphous SiO₂/largely crystalline HfO₂ with an oxide layer of 75% Zr and 25% Ge", "family": "dipole layers between amorphous silica and largely crystalline hafnia", "design": {"dopant": "Zr", "codopant": "Ge", "share": 25}, "added_cations_1e14_per_cm2": {"Ge": 1.81, "Zr": 5.44}, "method": "Learned potentials made this structure. NEP89 quenched the two films, and PET-MAD relaxed them, and then, with every mass set to 25 u, melted the middle of the stack at 5000 K, held it at 3200 K for 4.5 ps, cooled it to 1400 K in 9 ps and then to 100 K, and relaxed it. r²SCAN at 500 eV (PAW, Γ point, dipole correction) then relaxed it for up to 12 steps, towards 0.12 eV/Å. Atoms tagged 0 stayed where the potentials put them, and those tagged 2 moved as one body. The undoped stacks' and crystalline oxides' values were calculated beforehand in the DFT code, with the same PAW files. A threshold shift is the vacuum step of a blank, which is the same stack with a layer of HfO₂, less this stack's.", "check_against_measurements": "This method missed its check: for six elements, differences between mean shifts were 0.32 V off, where 0.25 was allowed and predicting no change gives 0.44. That supports a large change's direction, and not its size. The other quantities are unchecked. No measured shift was compared for Ge. No measured shift was compared for Zr.", "limits": "There is no silicon channel, gate metal or fixed charge, and the layer was put at the interface by hand. The potentials have no explicit long-range electrostatics. PET-MAD's energies favour large dipoles more than r²SCAN's do, so it probably exaggerates differences between layers. The slab's free faces can set its gap. The melt's height is fixed by an assumed volume for each oxide, which the added thickness mostly repeats.", "note": "This is one small glass. Its step scatters from glass to glass by 0.6 to 1.2 V, depending on the layer, so only the mean of many is a prediction. A state's shares are as the DFT code divides it among the atoms, and another division would give other shares.", "zero_of_the_shifts": "The blank only adds HfO₂ to HfO₂, which should shift nothing, yet its vacuum step lies 0.26 ± 0.05 V from that of the stack with no layer, for an unknown cause. So the zero of these shifts is unsure by about that much, and those from the blank were mostly more negative than the measured ones. This layer's mean shift is negative from the blank and positive from the stack with no layer, so the calculation doesn't show which way it moves a threshold.", "threshold_shift_of_all_cells_V": {"mean": -0.097, "standard_error": 0.07, "cells": 127, "mean_from_the_stack_with_no_layer": 0.168}, "r2SCAN": {"vacuum_step_hafnia_less_silica_eV": -2.117, "slab_gap_eV": 4.016, "highest_filled_state_shares": {"O": 0.95, "Si": 0.04, "Hf": 0.0, "Zr": 0.01, "Ge": 0.0}, "lowest_empty_state_shares": {"O": 0.39, "Si": 0.0, "Hf": 0.6, "Zr": 0.01, "Ge": 0.0}, "threshold_shift_V": 0.473, "largest_force_left_eV_per_angstrom": 0.058, "dopants": {"Ge": {"effective_coordination_number": 3.98, "oxygen_bond_angstrom": 1.753, "share_of_its_oxygens_on_Si": 0.62, "share_of_its_oxygens_on_Hf": 0.25}, "Zr": {"effective_coordination_number": 4.83, "oxygen_bond_angstrom": 2.049, "share_of_its_oxygens_on_Si": 0.41, "share_of_its_oxygens_on_Hf": 0.52}}, "Si_O_Si_bridges": 40, "oxygens_on_one_Si": 16, "O_O_bonds": 0}, "structure_from_the_learned_potentials": {"cell_angstrom": [10.5, 10.5, 29.0], "elements": "O O O O O O Si Si Si O O O Si O Si Si Si Si O O O O O Si O O O Si O O Si O O O Si O O O Si O O Si O O O O O Si Si O Si O O O O O Si O O Si O Si O Si Si Si O O Si O O O O Hf Hf O Hf Hf O O Hf O O O Hf O O O O O O O Hf O Hf O O O O O Hf Hf O O O Hf Hf Hf O Hf O Hf O O O Hf O Hf O O O O O Hf O O O O O Hf O O Hf O Hf O O O Hf O O Hf Hf O O O Zr O O Zr O Ge Zr O Zr O O Zr Ge O O Zr O O O O O O", "tags": "110011000000110100011000011101011011011011000001000010111000010101010111122221121222212121222121212221222112111121121212212111122212111111112212111111111111111111111111", "positions_angstrom": [[5.284, 3.56, 16.269], [3.165, 5.576, 10.678], [2.245, 6.961, 5.9], [9.739, 0.756, 5.113], [1.558, 0.687, 11.001], [7.227, 10.103, 10.136], [4.377, 3.445, 6.681], [8.325, 4.834, 6.462], [2.793, 5.748, 6.828], [3.972, 4.904, 6.049], [1.731, 2.239, 8.751], [9.006, 8.667, 5.441], [4.375, 9.099, 11.194], [5.612, 8.429, 11.934], [6.05, 4.673, 8.689], [8.084, 9.708, 11.503], [5.438, 9.182, 6.517], [8.047, 7.608, 6.238], [8.058, 1.578, 6.884], [2.917, 2.86, 10.94], [3.714, 8.034, 10.191], [2.16, 9.079, 7.65], [0.265, 2.458, 6.69], [9.608, 6.411, 8.472], [4.755, 3.789, 8.241], [6.98, 4.14, 9.907], [0.724, 5.481, 11.859], [0.455, 10.032, 11.197], [3.973, 8.956, 5.842], [10.464, 3.153, 13.598], [6.451, 1.424, 6.762], [8.582, 4.237, 11.896], [3.717, 0.691, 16.218], [10.213, 9.863, 7.32], [9.569, 2.955, 12.29], [0.079, 2.74, 10.99], [1.187, 9.284, 5.243], [5.463, 6.045, 9.382], [2.286, 5.608, 12.061], [9.506, 5.06, 7.574], [9.356, 6.108, 9.992], [9.059, 7.192, 15.246], [5.422, 9.258, 8.161], [1.712, 4.614, 7.3], [3.032, 2.526, 6.567], [6.487, 8.022, 6.111], [5.645, 2.652, 6.05], [3.931, 6.537, 9.62], [9.346, 2.083, 6.024], [3.34, 6.514, 8.141], [2.411, 8.58, 6.115], [6.914, 4.845, 7.308], [5.639, 3.753, 12.043], [8.411, 7.38, 7.847], [0.51, 9.258, 9.809], [7.416, 10.079, 12.984], [1.534, 2.19, 10.4], [0.404, 7.352, 8.244], [8.251, 6.157, 5.524], [1.647, 2.975, 7.322], [6.047, 0.08, 5.958], [2.153, 8.527, 13.154], [5.942, 1.275, 8.295], [6.954, 4.518, 11.499], [10.173, 9.781, 5.699], [5.89, 10.417, 9.233], [8.738, 3.546, 5.54], [4.713, 10.457, 10.372], [0.667, 8.96, 8.264], [4.369, 1.838, 13.289], [0.798, 9.019, 12.434], [3.078, 4.488, 13.054], [1.866, 1.829, 19.324], [2.13, 4.461, 22.354], [9.127, 4.455, 22.361], [0.378, 0.32, 22.063], [0.383, 7.044, 23.456], [2.214, 5.574, 18.515], [5.659, 9.18, 20.077], [7.381, 5.57, 22.076], [9.64, 10.137, 16.805], [7.381, 0.321, 22.07], [5.632, 5.901, 23.887], [0.362, 3.041, 21.872], [3.879, 1.792, 23.456], [2.269, 9.655, 20.173], [2.128, 0.652, 23.873], [5.11, 6.377, 16.799], [5.627, 3.089, 23.84], [9.467, 0.097, 11.407], [2.138, 8.344, 23.819], [3.897, 8.294, 21.867], [0.374, 1.793, 23.455], [9.755, 8.612, 15.654], [3.888, 7.047, 23.455], [7.447, 4.248, 18.171], [9.134, 8.342, 23.833], [1.826, 7.192, 19.545], [2.134, 5.905, 23.879], [2.122, 3.091, 23.822], [5.633, 9.706, 22.351], [0.393, 8.606, 19.781], [9.13, 0.646, 23.88], [3.883, 0.321, 22.061], [5.638, 8.343, 23.83], [7.55, 2.846, 19.639], [7.585, 8.579, 19.51], [5.633, 4.456, 22.363], [2.422, 8.757, 14.735], [3.831, 8.319, 19.717], [2.17, 4.265, 20.244], [3.857, 7.818, 16.022], [5.625, 0.646, 23.878], [9.252, 0.916, 15.18], [0.673, 9.543, 18.053], [7.377, 1.793, 23.463], [4.173, 1.364, 18.549], [9.129, 9.706, 22.353], [4.208, 6.419, 19.354], [9.136, 5.899, 23.884], [3.887, 3.042, 21.874], [3.708, 4.197, 18.143], [3.885, 5.568, 22.071], [2.392, 0.355, 17.931], [2.56, 6.193, 16.577], [5.584, 3.875, 20.083], [4.508, 6.332, 14.435], [9.121, 3.09, 23.838], [7.375, 3.039, 21.877], [2.131, 9.71, 22.347], [9.158, 9.618, 20.317], [0.38, 5.567, 22.07], [3.706, 2.906, 19.721], [6.469, 1.064, 15.15], [5.501, 1.687, 16.827], [9.066, 4.336, 20.232], [8.079, 9.519, 17.846], [9.3, 1.888, 19.323], [8.948, 5.63, 18.395], [7.052, 6.69, 18.924], [0.377, 8.292, 21.87], [7.386, 7.046, 23.462], [5.645, 5.336, 18.358], [7.387, 8.291, 21.872], [7.498, 7.442, 14.849], [9.75, 6.576, 13.94], [0.286, 3.063, 19.728], [8.561, 8.185, 11.633], [3.334, 9.497, 12.433], [9.335, 6.356, 11.969], [8.299, 2.023, 12.773], [7.861, 0.906, 14.065], [3.786, 4.74, 15.61], [0.365, 4.655, 18.338], [6.015, 7.398, 13.607], [2.296, 3.461, 15.559], [6.741, 1.641, 18.33], [0.947, 2.123, 14.996], [4.0, 3.173, 12.265], [0.858, 1.104, 16.788], [5.015, 8.936, 14.781], [3.842, 0.205, 14.263], [9.111, 6.221, 16.555], [9.446, 7.293, 19.354], [1.953, 0.83, 14.021], [2.55, 7.04, 12.77], [6.992, 5.986, 12.208], [3.516, 8.935, 17.752]]}, "structure_after_r2SCAN": {"cell_angstrom": [10.5, 10.5, 29.0], "elements": "O O O O O O Si Si Si O O O Si O Si Si Si Si O O O O O Si O O O Si O O Si O O O Si O O O Si O O Si O O O O O Si Si O Si O O O O O Si O O Si O Si O Si Si Si O O Si O O O O Hf Hf O Hf Hf O O Hf O O O Hf O O O O O O O Hf O Hf O O O O O Hf Hf O O O Hf Hf Hf O Hf O Hf O O O Hf O Hf O O O O O Hf O O O O O Hf O O Hf O Hf O O O Hf O O Hf Hf O O O Zr O O Zr O Ge Zr O Zr O O Zr Ge O O Zr O O O O O O", "tags": "110011000000110100011000011101011011011011000001000010111000010101010111122221121222212121222121212221222112111121121212212111122212111111112212111111111111111111111111", "positions_angstrom": [[5.481, 3.689, 15.92], [3.261, 5.638, 10.715], [2.245, 6.961, 5.9], [9.739, 0.756, 5.113], [1.595, 0.757, 10.993], [7.256, 10.141, 10.067], [4.377, 3.445, 6.681], [8.325, 4.834, 6.462], [2.793, 5.748, 6.828], [3.972, 4.904, 6.049], [1.731, 2.239, 8.751], [9.006, 8.667, 5.441], [4.374, 9.146, 11.103], [5.668, 8.5, 11.754], [6.05, 4.673, 8.689], [8.136, 9.752, 11.399], [5.438, 9.182, 6.517], [8.047, 7.608, 6.238], [8.058, 1.578, 6.884], [2.915, 2.968, 10.904], [3.694, 8.078, 10.127], [2.16, 9.079, 7.65], [0.265, 2.458, 6.69], [9.608, 6.411, 8.472], [4.755, 3.789, 8.241], [7.003, 4.149, 9.892], [0.782, 5.49, 11.747], [0.5, 10.097, 11.166], [3.973, 8.956, 5.842], [10.499, 3.303, 13.512], [6.451, 1.424, 6.762], [8.614, 4.323, 11.88], [3.862, 0.918, 16.04], [10.213, 9.863, 7.32], [9.613, 3.045, 12.21], [0.099, 2.807, 10.917], [1.187, 9.284, 5.243], [5.492, 6.065, 9.369], [2.317, 5.679, 12.047], [9.506, 5.06, 7.574], [9.353, 6.084, 9.977], [9.315, 7.397, 15.056], [5.422, 9.258, 8.161], [1.712, 4.614, 7.3], [3.032, 2.526, 6.567], [6.487, 8.022, 6.111], [5.645, 2.652, 6.05], [3.964, 6.574, 9.598], [9.346, 2.083, 6.024], [3.34, 6.514, 8.141], [2.411, 8.58, 6.115], [6.914, 4.845, 7.308], [5.656, 3.967, 12.036], [8.411, 7.38, 7.847], [0.584, 9.265, 9.814], [7.488, 10.11, 12.892], [1.555, 2.248, 10.377], [0.404, 7.352, 8.244], [8.251, 6.157, 5.524], [1.647, 2.975, 7.322], [6.047, 0.08, 5.958], [2.186, 8.614, 13.126], [5.942, 1.275, 8.295], [7.007, 4.627, 11.455], [10.173, 9.781, 5.699], [5.896, 10.428, 9.206], [8.738, 3.546, 5.54], [4.709, 10.521, 10.32], [0.667, 8.96, 8.264], [4.511, 1.899, 13.08], [0.827, 9.142, 12.448], [3.137, 4.566, 13.045], [2.157, 2.102, 19.093], [2.446, 4.728, 22.092], [9.443, 4.721, 22.098], [0.694, 0.586, 21.8], [0.7, 7.311, 23.193], [2.521, 5.817, 18.309], [5.966, 9.441, 19.841], [7.698, 5.837, 21.813], [9.89, 10.335, 16.588], [7.698, 0.588, 21.807], [5.949, 6.167, 23.624], [0.679, 3.308, 21.609], [4.196, 2.058, 23.193], [2.563, 9.933, 19.901], [2.444, 0.918, 23.61], [5.368, 6.555, 16.548], [5.943, 3.356, 23.578], [9.503, 0.153, 11.3], [2.455, 8.611, 23.556], [4.214, 8.56, 21.605], [0.691, 2.059, 23.192], [10.007, 8.821, 15.429], [4.204, 7.313, 23.192], [7.738, 4.507, 17.912], [9.45, 8.608, 23.57], [2.146, 7.439, 19.336], [2.45, 6.171, 23.616], [2.438, 3.358, 23.559], [5.95, 9.973, 22.088], [0.695, 8.838, 19.525], [9.446, 0.913, 23.618], [4.199, 0.588, 21.798], [5.954, 8.609, 23.568], [7.831, 3.104, 19.368], [7.888, 8.825, 19.288], [5.949, 4.722, 22.101], [2.557, 8.932, 14.67], [4.137, 8.577, 19.469], [2.481, 4.512, 19.995], [4.069, 7.996, 15.847], [5.941, 0.913, 23.616], [9.382, 1.047, 15.005], [0.978, 9.702, 17.769], [7.694, 2.059, 23.2], [4.438, 1.56, 18.365], [9.445, 9.972, 22.091], [4.511, 6.679, 19.116], [9.453, 6.166, 23.622], [4.204, 3.309, 21.612], [4.031, 4.436, 17.894], [4.202, 5.835, 21.808], [2.618, 0.585, 17.742], [2.799, 6.396, 16.377], [5.888, 4.15, 19.845], [4.697, 6.536, 14.208], [9.437, 3.356, 23.576], [7.692, 3.306, 21.615], [2.448, 9.977, 22.085], [9.48, 9.887, 20.055], [0.696, 5.834, 21.807], [4.017, 3.151, 19.467], [6.601, 1.152, 14.981], [5.688, 1.875, 16.608], [9.365, 4.595, 19.987], [8.316, 9.749, 17.614], [9.578, 2.164, 19.061], [9.243, 5.875, 18.194], [7.351, 6.948, 18.686], [0.694, 8.558, 21.607], [7.702, 7.313, 23.2], [5.95, 5.604, 18.132], [7.704, 8.557, 21.61], [7.751, 7.604, 14.666], [10.049, 6.729, 13.804], [0.576, 3.318, 19.461], [8.611, 8.235, 11.551], [3.364, 9.536, 12.35], [9.398, 6.409, 11.92], [8.358, 2.076, 12.628], [7.981, 0.966, 13.923], [3.993, 4.917, 15.382], [0.668, 4.92, 18.117], [6.222, 7.611, 13.452], [2.475, 3.659, 15.484], [6.973, 1.933, 18.084], [1.106, 2.377, 14.884], [4.054, 3.288, 12.172], [1.004, 1.362, 16.665], [5.178, 9.127, 14.605], [3.926, 0.339, 14.108], [9.398, 6.448, 16.369], [9.735, 7.537, 19.156], [2.061, 1.041, 13.91], [2.501, 7.098, 12.797], [7.101, 6.108, 12.125], [3.819, 9.169, 17.534]]}, "run_times": ["melt and quench of 2 cells with the learned potential PET-MAD, 64 runs (168 atoms): 2,061 to 4,903 s each on 4 vCPUs (AMD EPYC, Intel Xeon).", "r²SCAN relaxation, 128 runs (168 atoms): 101 to 600 s each on 16 vCPUs (AMD EPYC, Intel Xeon).", "HSE06 single point, 4 runs (168 atoms): 434 to 776 s each on 16 vCPUs (AMD EPYC, Intel Xeon)."]}